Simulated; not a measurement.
{"formula": "Hf4CoCuP2", "space_group": "Pm", "property": "Bader charges", "method": {"name": "r²SCAN, with Bader's analysis of the density", "program": "our DFT code", "known_error": "In our tests on over 100 crystals, our DFT code's and VASP's mean charges of an element differed by 0.01 e in the median, and by about 0.3 e at most, in perchlorates, where our DFT code's match a calculation with all the electrons."}, "notes": ["Sites are numbered by element in the order of the structure's list, and are given only where an element's atoms differ by 0.05 e or more.", "A Bader charge is not an oxidation state: in a salt it's usually smaller, and in an alloy it also counts how the atoms share the space.", "Our own script averages the atoms' charges, and gives any maximum of the density on a bond between two like atoms of a non-metal or metalloid to those atoms.", "Electrons between the atoms, as in an electride, count as an atom's unless the density has a maximum there.", "The values leave out spin–orbit coupling.", "The remaining notes are on the crystal's structure and ground state.", "r²SCAN puts the magnetic metals Cr, Fe and Co too low in energy beside many of their compounds, so one that has been made can seem unstable, most of all where that element is among its competing phases."], "caution": "The crystal's structure or ground state is in some doubt; see the notes after the results.", "structure": {"cell": {"a": 5.171, "b": 3.579, "c": 7.445, "beta": 109.33}, "sites": [["Hf", "1a", 0, 0, 0], ["Hf", "1a", 0.4993, 0, 0.4857], ["Hf", "1b", 0.0597, 0.5, 0.6299], ["Hf", "1b", 0.5702, 0.5, 0.1463], ["Co", "1a", 0.9222, 0, 0.3613], ["Cu", "1b", 0.6422, 0.5, 0.7778], ["P", "1a", 0.4188, 0, 0.8588], ["P", "1b", 0.1413, 0.5, 0.2772]], "relaxed_in": "r²SCAN", "starting_structure": "a calculated one from the Open Quantum Materials Database"}, "values": {"mean_charges_e": {"Hf": 1.51, "Co": -1.43, "Cu": -1.22, "P": -1.7}, "charges_of_unlike_sites_e": {"P1": -1.64, "P2": -1.75}, "mean_basin_volumes_Å3": {"Hf": 14.3, "Co": 16.9, "Cu": 17.0, "P": 19.5}}, "ground_state": {"method": "r²SCAN", "program": "our DFT code", "energy_above_hull_meV_per_atom": 16, "magnetic_order": "antiferromagnetic"}, "notes_on_the_results": {"notes": ["The remaining notes are on the crystal's structure and ground state.", "DFT often gives a metal weak moments that the real one lacks, so this one's may not be real."]}, "run_times": {"this_property": ["Our DFT code, r²SCAN single point with Bader charges (16 atoms, 384 k-points, spin-polarised): 2.9 min on 16 vCPUs (AMD EPYC)."]}}